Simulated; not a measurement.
{"formula": "CaMoF6", "space_group": "R-3", "property": "dielectric response", "method": {"name": "r²SCAN+U (U = 2.7 eV on Mo) finite displacements for the vibrations and the Born charges, by forces and Berry phases, and HSE06 perturbation theory for the electronic permittivity, at 0 K, in its magnetic order", "program": "dft", "known_error": "In our tests of this method on magnetic insulators in which HSE06 gave a value, most of them with a U, the electronic permittivity was typically 5% from the measured one (12 crystals, whose mean errors reached 10%), and the static one typically 7% (15, many measured at room temperature, whose mean errors reached 21%), but no tested crystal had a moment on a 4d or 5d metal."}, "notes": ["Perturbation theory here doesn't take r²SCAN with spin, so the electronic permittivity is HSE06's, on the same structure.", "The indices and the reflectance, at normal incidence, hold well below the gap and above the vibrations, and the polarisability is by Clausius and Mossotti's relation. A single permittivity is a mean over directions, and the single index and the reflectance follow from the mean electronic permittivity. The principal indices are listed lowest first, and the birefringence is their spread.", "Tensors have x along a and y in the plane of a and b, and a Born tensor is that of the atom at its site's listed position, with a row for each direction of the field.", "The listed frequencies are harmonic, at Γ and transverse, with each degenerate set given once. Stability away from Γ wasn't calculated.", "The remaining notes are on the crystal's structure and ground state.", "The gap in r²SCAN+U may be too narrow, but a U on Mo or W can also open a gap in a crystal that is really a metal.", "r²SCAN+U can choose the wrong magnetic order, or give one to a crystal that really has none."], "caution": "The crystal's structure or ground state is in some doubt; see the notes after the results.", "values": {"static_permittivity": 5.44, "electronic_permittivity": 2.1, "ionic_permittivity": 3.34, "refractive_index": 1.45, "principal_refractive_indices": [1.444, 1.444, 1.46], "birefringence": 0.016, "reflectance_below_the_gap": 0.034, "electronic_polarisability_Å3_per_formula_unit": 8.36, "static_permittivity_tensor": [[5.47, 0, 0], [0, 5.47, 0], [0, 0, 5.36]], "electronic_permittivity_tensor": [[2.09, 0, 0], [0, 2.09, 0], [0, 0, 2.13]], "born_charges_e": [{"site": "Ca", "mean": 2.63, "tensor": [[2.55, -0.29, 0], [0.29, 2.55, 0], [0, 0, 2.79]]}, {"site": "Mo", "mean": 4.23, "tensor": [[4.16, 0.22, 0], [-0.22, 4.16, 0], [0, 0, 4.38]]}, {"site": "F", "mean": -1.14, "tensor": [[-1.16, -0.51, 0.59], [-0.54, -1.07, 0.54], [0.6, 0.51, -1.2]]}], "infrared_active_frequencies_cm-1": [126, 176, 205, 211, 307, 310, 514, 534], "permittivity_that_each_adds": [0.86, 0.33, 0.47, 0.27, 0.27, 0.14, 0.66, 0.33], "other_optical_frequencies_cm-1": [81, 152, 183, 226, 347, 628], "highest_polar_longitudinal_frequency_cm-1": 663}, "structure": {"cell": {"a": 5.478, "c": 15.049}, "sites": [["Ca", "3a", 0, 0, 0], ["Mo", "3b", 0, 0, 0.5], ["F", "18f", 0.0274, 0.4022, 0.2448]], "relaxed_in": "r²SCAN+U (U = 2.7 eV on Mo)", "starting_structure": "a calculated one from the Materials Project"}, "ground_state": {"method": "r²SCAN+U", "program": "dft", "energy_above_hull_meV_per_atom": 0, "magnetic_order": "ferromagnetic", "kind_of_order_is_decided_in_this_method": false}, "notes_on_the_results": {"notes": ["Of the 3.34 that the ions add to the mean permittivity, 0.86 comes from the vibration at 126 cm⁻¹ (kinetic energy 90% F), 0.66 from that at 514 cm⁻¹ (74% F and 26% Mo) and 0.47 from that at 205 cm⁻¹ (45% F, 40% Ca and 14% Mo). The polar vibrations' mean frequency, weighted by what each adds and taken over inverse squares, is 192 cm⁻¹.", "The lowest optical vibration's kinetic energy is 100% F, and the highest one's 100% F.", "The structure's symmetry forbids piezoelectricity.", "For comparison, the crystal was relaxed again and calculated wholly in PBEsol, with a U of 4.38 eV on Mo. Its volume there is 11.1% larger. Its gap on the k-mesh is then 1.94 eV. That gives a mean electronic permittivity of 2.12 and a static one of 5.25, with the lowest vibration at 37 cm⁻¹. That relaxation, and any run in PBEsol with phonons or Berry phases, count in this record's times, but not in its values.", "The remaining notes are on the crystal's structure and ground state.", "The magnetic order is undecided, since the lowest states are too close to rank with confidence.", "The gap depends on the order: in r²SCAN+U and on the same k-points, another state, with opposed spins and no net moment, has a gap that is 0.09 eV wider."]}, "run_times": {"this_property": ["r²SCAN+U finite-difference Γ-point phonons with their ground state (8 atoms, 5×5×5 k-mesh, spin-polarised): 81 s on 16 vCPUs (AMD EPYC).", "r²SCAN+U single point with Berry-phase polarisation (8 atoms, 6×6×6 k-mesh, spin-polarised): 13 s on 4 vCPUs (AMD EPYC).", "r²SCAN+U single point with Berry-phase polarisation, 8 runs (8 atoms, 6×6×6 k-mesh, spin-polarised): 14 to 28 s each on 16 vCPUs (AMD EPYC), summing to 2.6 min.", "HSE06 single point (8 atoms, 50 k-points, spin-polarised): 41 s on 16 vCPUs (AMD EPYC).", "HSE06 DFPT permittivity and Born charges with their ground state (8 atoms, 50 k-points, further k-points of its own for the field's response, spin-polarised): 1.9 min on 16 vCPUs (AMD EPYC).", "PBEsol+U single point, 5 runs (8 atoms, spin-polarised): from 5 s (81 k-points) to 14 s (320 k-points) on 4 vCPUs (AMD EPYC), summing to 36 s.", "PBEsol+U search for the lowest filling of the orbitals, 2 runs (8 atoms, spin-polarised, light settings): 3 s (16 k-points) and 7 s (25 k-points) on 4 vCPUs (AMD EPYC).", "PBEsol+U relaxation (8 atoms, 81 k-points, spin-polarised, 10 steps): 17 s on 4 vCPUs (AMD EPYC).", "PBEsol+U single point with band energies, 2 runs (8 atoms, 320 k-points, spin-polarised): 15 s (bands at 80 k-points) and 17 s (bands at 41 k-points) on 4 vCPUs (AMD EPYC).", "PBEsol+U DFPT Γ-point phonons, permittivity and Born charges with their ground state (8 atoms, 5×5×5 k-mesh, further k-points of its own for the field's response, spin-polarised): 56 s on 16 vCPUs (AMD EPYC).", "Together these used 2.1 vCPU-hours."]}}